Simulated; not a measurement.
{"formula": "KAgTiSe3", "space_group": "P2_1/m", "property": "relaxed structure and formation energy", "method": {"name": "r²SCAN+rVV10", "program": "dft"}, "notes": ["A learned potential took the relaxation's first steps, and DFT finished it. No distortion of lower symmetry was looked for, except any that an order of spins or orbitals brings, so the crystal may be unstable against one.", "The hull is built from a list of measured and predicted phases of these elements, in the same method. Most of those were relaxed by a learned potential and then loosely by DFT, which in a few left the potential's cell as it was.", "In our tests the cohesive energies of 22 transition metals missed by 0.4 eV per atom on average, and a compound carries its elements' errors in proportion.", "A label such as Se1 counts that element's sites, in the structure's order.", "The formation energy is relative to bcc K, fcc Ag, ω-Ti (lower in r²SCAN+rVV10 than its usual form) and trigonal Se.", "Our list of phases has no other structure of this formula, so none was compared.", "r²SCAN+rVV10 puts Cu's and Ag's filled d levels too high, so such a compound's gap is typically 0.6 to 1.1 eV too narrow, and can close."], "caution": "Some of these results are doubtful; see the notes after them.", "structure": {"cell": {"a": 8.144, "b": 3.818, "c": 9.772, "beta": 109.99}, "sites": [["K", "2e", 0.2506, 0.25, 0.2807], ["Ag", "2e", 0.0662, 0.25, 0.608], ["Ti", "2e", 0.6901, 0.25, 0.1594], ["Se", "2e", 0.1101, 0.25, 0.8788], ["Se", "2e", 0.5416, 0.25, 0.8743], ["Se", "2e", 0.7197, 0.25, 0.4247]], "relaxed_in": "r²SCAN+rVV10", "before_relaxation": {"source": "a calculated one from the Alexandria database", "space_group": "P2_1/m", "cell": {"a": 8.391, "b": 3.853, "c": 9.93, "beta": 110.82}, "sites": [["K", "2e", 0.2461, 0.25, 0.2738], ["Ag", "2e", 0.0684, 0.25, 0.6101], ["Ti", "2e", 0.6893, 0.25, 0.1611], ["Se", "2e", 0.1184, 0.25, 0.8807], ["Se", "2e", 0.5379, 0.25, 0.8752], ["Se", "2e", 0.7239, 0.25, 0.4246]]}}, "values": {"formation_energy_eV_per_atom": -1.08, "energy_above_hull_meV_per_atom": 28, "cohesive_energy_eV_per_atom": 3.93, "band_gap_eV": 0.36, "gap_is_direct": false, "least_direct_gap_eV": 0.44, "density_g_per_cm3": 5.02, "volume_Å3_per_atom": 23.8, "magnetic_order": "none", "dimensions_of_bonding": 3, "is_polar": false, "nearest_neighbours_Å": {"Ti–Se": 2.52, "Ag–Se": 2.55, "K–Se": 3.25}, "neighbours": {"K": "8 Se at 3.25 to 3.70 Å and 2 Ag at 3.66 Å", "Ag": "4 Se (1 at 2.55, 2 at 2.68 and 1 at 2.78 Å), 2 Ag at 2.78 Å and 2 Ti at 3.11 Å [AgSe₄ tetrahedron, angles 91 to 119°]", "Ti": "6 Se (1 at 2.52, 4 at 2.62 and 1 at 2.63 Å) and 2 Ag at 3.11 Å [TiSe₆ octahedron, angles 79 to 108°]", "Se1": "1 Ag at 2.55 Å, 2 Ti at 2.62 Å and 3 K (2 at 3.40 and 1 at 3.70 Å)", "Se2": "3 Ti (2 at 2.62 and 1 at 2.63 Å) and 2 K at 3.25 Å", "Se3": "1 Ti at 2.52 Å, 3 Ag (2 at 2.68 and 1 at 2.78 Å) and 3 K (2 at 3.39 and 1 at 3.59 Å)"}, "shortest_distances_of_other_pairs_Å": {"K–K": 3.82, "Ti–Ti": 3.82}, "lowest_mixture_of_other_formulas": [{"formula": "K2Ag2TiSe4", "space_group": "C222", "share_of_atoms": 0.75, "formation_energy_eV_per_atom": -1.043, "structure_is_by_analogy": true}, {"formula": "TiSe2", "space_group": "P-3m1", "share_of_atoms": 0.25, "formation_energy_eV_per_atom": -1.304, "structure_is_from": "the Materials Project"}], "energy_above_that_mixture_meV_per_atom": 28}, "notes_on_the_results": {"notes": ["With a gap as narrow as this crystal's, r²SCAN+rVV10 can put the wrong valley lowest, as it does in Ge.", "Through its 4 Se, Ag shares edges with 2 Ag and 2 Ti, and corners with 2 Ag (Ag–Se–Ag 91°) and 1 Ti. Through its 6 Se, Ti shares edges with 2 Ag and 4 Ti, and a corner with 1 Ag. That count leaves out K.", "No moments survive from a start with parallel spins.", "The band gap is indirect, from Γ to the zone-boundary point k = (0, 0, 0.5). The least direct gap lies at a point near k = (0.02, 0, −0.09). Here k is in the reciprocal axes of the conventional cell."], "on_the_method": {"known_error": "On compounds with a large volume per atom in our tests, it missed measured formation enthalpies by 0.06 eV per atom and volumes by 1.7% on average. Its competing phases and elements may have used any of our builds. Put on one zero, their energies agreed within 0.13 meV per atom in nine of ten, but about one magnetic run in fifty ended in another state."}}, "run_times": {"relaxation_and_ground_state": ["The learned potential PET-MAD, first guess at the structure, which DFT may not use (12 atoms): 13 s on 4 vCPUs (AMD EPYC).", "r²SCAN+rVV10 single point, 3 runs (12 atoms): from 17 s (48 k-points, spin-polarised, light settings) to 28 s (36 k-points, spin-polarised) on 4 vCPUs (Intel Xeon), summing to 63 s.", "r²SCAN+rVV10 single point, 2 runs (12 atoms): 8 s (144 k-points) and 11 s (140 k-points) on 16 vCPUs (Intel Xeon).", "r²SCAN+rVV10 relaxation (12 atoms, 60 k-points, 6 steps): 38 s on 16 vCPUs (AMD EPYC).", "r²SCAN+rVV10 single point with band energies, 2 runs (12 atoms, 84 k-points): 5 s (bands at 20 k-points) and 20 s (bands at 157 k-points) on 16 vCPUs.", "r²SCAN+rVV10 single point with band energies (12 atoms, 84 k-points, bands at 10 k-points): 22 s on 4 vCPUs (Intel Xeon).", "Together these used 28 vCPU-minutes."]}}